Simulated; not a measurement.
{"pair": "Ba–Re", "atomic_numbers": [56, 75], "series": ["Short-range repulsion between Ba and another atom", "Short-range repulsion between Re and another atom"], "about": "The energy of two neutral atoms as they're pushed together, over that of the separate atoms in the same method. It sets how an ion scatters and slows in plasma etching, sputtering and implantation. Each value is that of the lowest electronic state found with the nuclei at rest. A real collision can be too fast to stay in that state, and can eject electrons, and in a solid the neighbours change the last few eV.", "method": "All-electron calculations in PySCF, spin-unrestricted, with scalar relativity (spin-free X2C), Gaussian nuclei, density fitting and no spin–orbit coupling. The basis is Dyall's uncontracted all-electron triple-zeta one, to which we added even-tempered diffuse functions, and d and f functions in its gaps. It has no counterpoise correction. Of the functionals, r²SCAN is the main one, and only ωB97M-V has a term for dispersion.", "search": "At each distance r²SCAN searched the spins and the numbers of filled σ, π, δ and φ orbitals, in the like double-zeta basis, with real orbitals and the symmetry C2v. It moved one electron at a time, tried the neighbouring distances' configurations and orbitals, and tried opposite spins on the two atoms. The other methods ranked up to twelve of its configurations within 2 eV of its lowest, in that basis. Its own lowest few and each of theirs were then run in the triple-zeta basis, where each method gives its lowest. They all start from r²SCAN's orbitals, so they can miss a state that it puts higher or lacks, as where Hartree–Fock would part the two spins further, or slide into another of the same symmetry. No solution's stability was tested, so one may be a saddle point, and too high. For each free atom, up to eight within 2 eV were run in every method. A d-block atom was also run from every high-spin filling of its s and d orbitals, and of their hybrids. Under about 100 eV, Hartree–Fock then made a like search of its own for the pair, and gives the lower of its two results. MP2 and CCSD(T) weren't run on that search's states.", "correlated_methods": "CCSD(T) is unrestricted MP2 in the triple-zeta basis, plus the difference between CCSD(T) and MP2 in the double-zeta one, without its highest empty orbitals. For the pair it's the lowest over the configurations that are lowest in r²SCAN, ωB97M-V or MP2. A run with an amplitude over 0.6 has broken down, and isn't counted, for the pair or for an atom. CCSD(T) also needs the same Hartree–Fock determinant in both bases. So under 100 eV it isn't given where a jump in the difference between their MP2 correlation energies suggests otherwise, as at about 0.2% of points. MP2 and CCSD(T) correlate the outer 37 of the 131 electrons, and are given only at distances where a gap still lies between those and the rest. In MP2 tests of four heavy pairs that freeze shallow shells, that raised the repulsion by up to 4% at 20 to 110 eV, and by up to 16% at a few eV.", "formulas": "ZBL, Kr–C and Molière aren't calculations of this pair. They're the general screened Coulomb formulas that simulators of sputtering and implantation use, with the last two on Firsov's screening length, as in SDTrimSP's manual (Mutzke et al., report IPP 2019-02).", "numerical_checks": "A sample of 89 pairs was searched again, about twice as widely. Atoms with open d shells are the hardest to search, and there is one such atom in 39 of those pairs, and two in 14. Of the sample's 1845 distances, the second search was over 0.05 eV lower at 5 (at worst by 0.08 eV, for Mg–La at 2.2 Å, or 4% of its energy of 2.11 eV), and the first at 4 (at worst by 0.12 eV, for Br–Zr at 2 Å, or 7.1% of its energy of -1.67 eV). At 24 test geometries of 12 pairs, a much finer grid, exact integrals on the same density, and dropping fewer nearly dependent functions each moved r²SCAN's repulsion by at most 0.004 eV, and at most 0.7%.", "lab_check": "This sort of pair hasn't been checked against measurements, which we have only for pairs of noble gases. Pairs of noble gases missed our check against 26 curves of 14 pairs, which were fitted to the scattering of fast beams between 1954 and 1974, and mostly come from one review (Leonas, Sov. Phys. Usp. 15, 266 (1973)). At the middles of those curves, from 0.4 to 78 eV, r²SCAN's closest approach is off by a mean 5.4% (the mark was 5%, the signed mean is +3.7% and the worst 13%), CCSD(T)'s by 5.4% and the ZBL formula's by 9.7%. In its changes between pairs, of a mean 0.61 Å, r²SCAN is off by 21% (the mark was a third), with the right sign in 219 of the 222 over 0.1 Å.", "doubts": ["All the methods lack spin–orbit coupling, which is strong in Re. In rough tests of six pairs with W, Pt, Pb or Bi (smeared r²SCAN without spin, in the double-zeta basis), it raised the repulsion by 8 to 48% at 2 to 5 eV, and moved it by up to 5% near 35 eV, and by at most 0.6% over 200 eV. So the last few eV are probably too low, and the free atom's spin needn't be the real one's.", "Some of these results are doubtful; see the notes after them."], "free_atoms_in_r²SCAN": {"Ba": {"spin": 0, "highest_filled_level_eV": -3.21}, "Re": {"spin": 5, "highest_filled_level_eV": -4.91}}, "energies_eV": [{"distance_Å": 0.4, "r²SCAN": 8780.3, "LDA": 8759.9, "PBE0": 8776.0, "ωB97M-V": 8780.8, "Hartree–Fock": 8791.2, "MP2": 8789.7, "CCSD(T)": 8790.6, "ZBL": 9912.6, "Kr–C": 8563.6, "Molière": 10425.2}, {"distance_Å": 0.45, "r²SCAN": 6089.0, "LDA": 6072.6, "PBE0": 6086.6, "ωB97M-V": 6090.7, "Hartree–Fock": 6101.0, "ZBL": 6972.1, "Kr–C": 5942.6, "Molière": 7513.2}, {"distance_Å": 0.5, "r²SCAN": 4375.5, "LDA": 4361.5, "PBE0": 4374.3, "ωB97M-V": 4378.0, "Hartree–Fock": 4389.6, "ZBL": 5017.0, "Kr–C": 4218.1, "Molière": 5495.4}, {"distance_Å": 0.6, "r²SCAN": 2414.0, "LDA": 2402.3, "PBE0": 2414.1, "ωB97M-V": 2417.4, "Hartree–Fock": 2432.8, "ZBL": 2738.6, "Kr–C": 2241.5, "Molière": 3034.9}, {"distance_Å": 0.7, "r²SCAN": 1387.0, "LDA": 1377.7, "PBE0": 1388.4, "ωB97M-V": 1390.8, "Hartree–Fock": 1406.7, "ZBL": 1576.1, "Kr–C": 1256.0, "Molière": 1726.9}, {"distance_Å": 0.8, "r²SCAN": 823.6, "LDA": 816.0, "PBE0": 824.9, "ωB97M-V": 826.7, "Hartree–Fock": 841.1, "MP2": 828.9, "CCSD(T)": 833.2, "ZBL": 943.8, "Kr–C": 730.5, "Molière": 1003.6}, {"distance_Å": 0.9, "r²SCAN": 508.6, "LDA": 502.3, "PBE0": 509.9, "ωB97M-V": 511.4, "Hartree–Fock": 523.9, "MP2": 512.8, "CCSD(T)": 516.2, "ZBL": 583.5, "Kr–C": 436.4, "Molière": 592.6}, {"distance_Å": 1.0, "r²SCAN": 320.2, "LDA": 314.8, "PBE0": 321.5, "ωB97M-V": 322.9, "Hartree–Fock": 334.5, "MP2": 323.5, "CCSD(T)": 326.6, "ZBL": 370.6, "Kr–C": 265.8, "Molière": 354.3}, {"distance_Å": 1.1, "r²SCAN": 203.3, "LDA": 198.8, "PBE0": 204.3, "ωB97M-V": 205.6, "Hartree–Fock": 215.8, "MP2": 205.3, "CCSD(T)": 208.3, "ZBL": 241.0, "Kr–C": 164.2, "Molière": 213.9}, {"distance_Å": 1.2, "r²SCAN": 130.5, "LDA": 126.8, "PBE0": 131.4, "ωB97M-V": 132.5, "Hartree–Fock": 141.1, "MP2": 132.1, "CCSD(T)": 134.5, "ZBL": 160.2, "Kr–C": 102.6, "Molière": 130.3}, {"distance_Å": 1.3, "r²SCAN": 83.67, "LDA": 80.48, "PBE0": 84.49, "ωB97M-V": 85.57, "Hartree–Fock": 93.34, "MP2": 84.81, "CCSD(T)": 87.09, "ZBL": 108.5, "Kr–C": 64.66, "Molière": 79.89}, {"distance_Å": 1.4, "r²SCAN": 53.41, "LDA": 50.7, "PBE0": 54.1, "ωB97M-V": 55.02, "Hartree–Fock": 61.76, "MP2": 54.16, "CCSD(T)": 56.24, "ZBL": 74.79, "Kr–C": 41.03, "Molière": 49.28}, {"distance_Å": 1.5, "r²SCAN": 33.34, "LDA": 31.06, "PBE0": 33.97, "ωB97M-V": 34.87, "Hartree–Fock": 41.01, "MP2": 33.88, "CCSD(T)": 35.75, "ZBL": 52.38, "Kr–C": 26.19, "Molière": 30.55}, {"distance_Å": 1.6, "r²SCAN": 20.32, "LDA": 18.3, "PBE0": 20.91, "ωB97M-V": 21.79, "Hartree–Fock": 27.5, "MP2": 20.6, "CCSD(T)": 22.41, "ZBL": 37.21, "Kr–C": 16.8, "Molière": 19.03}, {"distance_Å": 1.8, "r²SCAN": 6.612, "LDA": 4.961, "PBE0": 7.173, "ωB97M-V": 8.027, "Hartree–Fock": 12.7, "MP2": 6.567, "CCSD(T)": 8.247, "ZBL": 19.45, "Kr–C": 6.992, "Molière": 7.464}, {"distance_Å": 2.0, "r²SCAN": 1.229, "LDA": -0.129, "PBE0": 1.656, "ωB97M-V": 2.442, "Hartree–Fock": 6.298, "MP2": 1.635, "CCSD(T)": 2.592, "ZBL": 10.57, "Kr–C": 2.948, "Molière": 2.965}, {"distance_Å": 2.2, "r²SCAN": -0.907, "LDA": -2.036, "PBE0": -0.402, "ωB97M-V": 0.395, "Hartree–Fock": 3.712, "MP2": 0.143, "CCSD(T)": 0.412, "ZBL": 5.905, "Kr–C": 1.256, "Molière": 1.189}, {"distance_Å": 2.4, "r²SCAN": -1.589, "LDA": -2.44, "PBE0": -1.001, "ωB97M-V": -0.177, "Hartree–Fock": 2.497, "MP2": 0.131, "CCSD(T)": -0.205, "ZBL": 3.369, "Kr–C": 0.539, "Molière": 0.481}], "closest_approach": {"about": "The turning point of a head-on collision with that energy in the centre-of-mass frame, by interpolating each method's energies.", "values": [{"energy_eV": 1, "distance_Å": {"r²SCAN": 2.015, "LDA": 1.935, "PBE0": 2.044, "ωB97M-V": 2.113, "MP2": 2.042, "CCSD(T)": 2.119, "ZBL": 2.851, "Kr–C": 2.254, "Molière": 2.238}, "formulas'_errors_in_%_of_r²SCAN's_distance": {"ZBL": 41.5, "Kr–C": 11.9, "Molière": 11.1}, "of_the_methods_but_Hartree–Fock": {"spread_in_%_of_r²SCAN's_distance": 9.1, "against_ZBL": "all stop the atoms closer together"}}, {"energy_eV": 3, "distance_Å": {"r²SCAN": 1.912, "LDA": 1.857, "PBE0": 1.93, "ωB97M-V": 1.969, "Hartree–Fock": 2.3, "MP2": 1.921, "CCSD(T)": 1.978, "ZBL": 2.442, "Kr–C": 1.996, "Molière": 1.997}, "formulas'_errors_in_%_of_r²SCAN's_distance": {"ZBL": 27.7, "Kr–C": 4.4, "Molière": 4.5}, "of_the_methods_but_Hartree–Fock": {"spread_in_%_of_r²SCAN's_distance": 6.3, "against_ZBL": "all stop the atoms closer together"}}, {"energy_eV": 10, "distance_Å": {"r²SCAN": 1.73, "LDA": 1.701, "PBE0": 1.741, "ωB97M-V": 1.758, "Hartree–Fock": 1.865, "MP2": 1.73, "CCSD(T)": 1.763, "ZBL": 2.019, "Kr–C": 1.718, "Molière": 1.737}, "formulas'_errors_in_%_of_r²SCAN's_distance": {"ZBL": 16.7, "Kr–C": -0.7, "Molière": 0.4}, "of_the_methods_but_Hartree–Fock": {"spread_in_%_of_r²SCAN's_distance": 3.6, "against_ZBL": "all stop the atoms closer together"}}, {"energy_eV": 30, "distance_Å": {"r²SCAN": 1.522, "LDA": 1.507, "PBE0": 1.526, "ωB97M-V": 1.532, "Hartree–Fock": 1.578, "MP2": 1.525, "CCSD(T)": 1.538, "ZBL": 1.665, "Kr–C": 1.47, "Molière": 1.504}, "formulas'_errors_in_%_of_r²SCAN's_distance": {"ZBL": 9.4, "Kr–C": -3.4, "Molière": -1.2}, "of_the_methods_but_Hartree–Fock": {"spread_in_%_of_r²SCAN's_distance": 2.1, "against_ZBL": "all stop the atoms closer together"}}, {"energy_eV": 100, "distance_Å": {"r²SCAN": 1.26, "LDA": 1.252, "PBE0": 1.262, "ωB97M-V": 1.264, "Hartree–Fock": 1.283, "MP2": 1.263, "CCSD(T)": 1.268, "ZBL": 1.322, "Kr–C": 1.206, "Molière": 1.254}, "formulas'_errors_in_%_of_r²SCAN's_distance": {"ZBL": 4.9, "Kr–C": -4.3, "Molière": -0.5}, "of_the_methods_but_Hartree–Fock": {"spread_in_%_of_r²SCAN's_distance": 1.3, "against_ZBL": "all stop the atoms closer together"}}, {"energy_eV": 300, "distance_Å": {"r²SCAN": 1.014, "LDA": 1.01, "PBE0": 1.015, "ωB97M-V": 1.016, "Hartree–Fock": 1.025, "MP2": 1.016, "CCSD(T)": 1.019, "ZBL": 1.048, "Kr–C": 0.975, "Molière": 1.033}, "formulas'_errors_in_%_of_r²SCAN's_distance": {"ZBL": 3.4, "Kr–C": -3.8, "Molière": 1.8}, "of_the_methods_but_Hartree–Fock": {"spread_in_%_of_r²SCAN's_distance": 0.8, "against_ZBL": "all stop the atoms closer together"}}, {"energy_eV": 1000, "distance_Å": {"r²SCAN": 0.762, "LDA": 0.76, "PBE0": 0.762, "ωB97M-V": 0.763, "Hartree–Fock": 0.765, "ZBL": 0.788, "Kr–C": 0.741, "Molière": 0.801}, "formulas'_errors_in_%_of_r²SCAN's_distance": {"ZBL": 3.5, "Kr–C": -2.7, "Molière": 5.1}, "of_the_methods_but_Hartree–Fock": {"spread_in_%_of_r²SCAN's_distance": 0.3, "against_ZBL": "all stop the atoms closer together"}}, {"energy_eV": 3000, "distance_Å": {"r²SCAN": 0.562, "LDA": 0.562, "PBE0": 0.562, "ωB97M-V": 0.562, "Hartree–Fock": 0.563, "ZBL": 0.584, "Kr–C": 0.553, "Molière": 0.602}, "formulas'_errors_in_%_of_r²SCAN's_distance": {"ZBL": 3.9, "Kr–C": -1.7, "Molière": 7.1}, "of_the_methods_but_Hartree–Fock": {"spread_in_%_of_r²SCAN's_distance": 0.2, "against_ZBL": "all stop the atoms closer together"}}]}, "momentum_transfer_cross_section": {"about": "The classical scattering integral of 1 − cos θ over the impact area, at that energy in the centre-of-mass frame, by our own quadrature. A calculated curve counts only where it's positive, so the pair's attraction is left out. The nuclear stopping is the energy that the moving atom loses to one at rest, integrated over the impact area, and so is that area times half its loss in a head-on collision. It's for the elements' mean masses, and leaves out electronic stopping.", "values": [{"energy_eV": 100, "area_Å²": {"r²SCAN": 5.65, "LDA": 5.58, "PBE0": 5.66, "ωB97M-V": 5.68, "MP2": 5.67, "CCSD(T)": 5.72, "ZBL": 6.28, "Kr–C": 5.13, "Molière": 5.49}, "formulas'_errors_in_%_of_r²SCAN's_area": {"ZBL": 11.2, "Kr–C": -9.1, "Molière": -2.8}, "nuclear_stopping": {"Ba on Re": {"energy_in_the_laboratory_eV": 174, "eV_Å²": {"r²SCAN": 479.0, "ZBL": 533.0}}, "Re on Ba": {"energy_in_the_laboratory_eV": 236, "eV_Å²": {"r²SCAN": 650.0, "ZBL": 723.0}}}}, {"energy_eV": 300, "area_Å²": {"r²SCAN": 3.76, "LDA": 3.73, "PBE0": 3.77, "ωB97M-V": 3.78, "MP2": 3.78, "CCSD(T)": 3.8, "ZBL": 4.02, "Kr–C": 3.44, "Molière": 3.81}, "formulas'_errors_in_%_of_r²SCAN's_area": {"ZBL": 6.8, "Kr–C": -8.5, "Molière": 1.1}, "nuclear_stopping": {"Ba on Re": {"energy_in_the_laboratory_eV": 521, "eV_Å²": {"r²SCAN": 958.0, "ZBL": 1020.0}}, "Re on Ba": {"energy_in_the_laboratory_eV": 707, "eV_Å²": {"r²SCAN": 1300.0, "ZBL": 1390.0}}}}, {"energy_eV": 1000, "area_Å²": {"r²SCAN": 2.2, "LDA": 2.18, "PBE0": 2.2, "ωB97M-V": 2.2, "ZBL": 2.33, "Kr–C": 2.06, "Molière": 2.37}, "formulas'_errors_in_%_of_r²SCAN's_area": {"ZBL": 6.2, "Kr–C": -6.4, "Molière": 7.8}, "nuclear_stopping": {"Ba on Re": {"energy_in_the_laboratory_eV": 1737, "eV_Å²": {"r²SCAN": 1860.0, "ZBL": 1980.0}}, "Re on Ba": {"energy_in_the_laboratory_eV": 2356, "eV_Å²": {"r²SCAN": 2530.0, "ZBL": 2680.0}}}}, {"energy_eV": 3000, "area_Å²": {"r²SCAN": 1.24, "LDA": 1.23, "PBE0": 1.24, "ωB97M-V": 1.24, "ZBL": 1.33, "Kr–C": 1.18, "Molière": 1.4}, "formulas'_errors_in_%_of_r²SCAN's_area": {"ZBL": 7.0, "Kr–C": -4.5, "Molière": 13.0}, "nuclear_stopping": {"Ba on Re": {"energy_in_the_laboratory_eV": 5212, "eV_Å²": {"r²SCAN": 3150.0, "ZBL": 3380.0}}, "Re on Ba": {"energy_in_the_laboratory_eV": 7068, "eV_Å²": {"r²SCAN": 4280.0, "ZBL": 4580.0}}}}]}, "electronic_states": {"about": "In r²SCAN. The screening is the energy as a share of the bare nuclei's repulsion. The spin is the excess of electrons with one spin over those with the other, or 2S. Where S² is well over S(S + 1), the determinant mixes several spin states, and its spin needn't be the true ground state's. Other methods' spins are given where their lowest configuration's differs. A dipole is positive if the second atom's end is. The next configuration's energy is over the lowest's, and is given only where one that was run lies within 1 eV. It has to differ in its numbers of σ, π, δ or φ electrons, or of doubly filled orbitals.", "values": [{"distance_Å": 0.4, "screening": 0.0581, "electrons": "46 σ, 53 π, 24 δ, 8 φ", "spin": 1, "S²": 0.77, "highest_filled_level_eV": -3.7, "dipole_D": -1.78, "spin_in_other_methods": {"Hartree–Fock": 3}, "next_configuration_eV": 0.74, "starts_tried": 11}, {"distance_Å": 0.45, "screening": 0.0453, "electrons": "46 σ, 53 π, 24 δ, 8 φ", "spin": 1, "S²": 0.76, "highest_filled_level_eV": -2.75, "dipole_D": -3.01, "starts_tried": 11}, {"distance_Å": 0.5, "screening": 0.0362, "electrons": "46 σ, 53 π, 24 δ, 8 φ", "spin": 1, "S²": 0.76, "highest_filled_level_eV": -2.53, "dipole_D": -3.51, "starts_tried": 12}, {"distance_Å": 0.6, "screening": 0.0239, "electrons": "46 σ, 53 π, 24 δ, 8 φ", "spin": 1, "S²": 0.77, "highest_filled_level_eV": -2.56, "dipole_D": -4.31, "starts_tried": 29}, {"distance_Å": 0.7, "screening": 0.0161, "electrons": "46 σ, 55 π, 25 δ, 5 φ", "spin": 3, "S²": 4.13, "highest_filled_level_eV": -3.69, "dipole_D": -4.7, "spin_in_other_methods": {"LDA": 1}, "next_configuration_eV": 0.34, "starts_tried": 21}, {"distance_Å": 0.8, "screening": 0.0109, "electrons": "46 σ, 56 π, 25 δ, 4 φ", "spin": 1, "S²": 0.76, "highest_filled_level_eV": -2.19, "dipole_D": -4.31, "next_configuration_eV": 0.75, "starts_tried": 12}, {"distance_Å": 0.9, "screening": 0.00757, "electrons": "47 σ, 56 π, 24 δ, 4 φ", "spin": 1, "S²": 0.75, "highest_filled_level_eV": -2.33, "dipole_D": 2.08, "next_configuration_eV": 0.98, "starts_tried": 10}, {"distance_Å": 1.0, "screening": 0.0053, "electrons": "47 σ, 56 π, 24 δ, 4 φ", "spin": 1, "S²": 0.75, "highest_filled_level_eV": -2.74, "dipole_D": -0.1, "starts_tried": 8}, {"distance_Å": 1.1, "screening": 0.0037, "electrons": "47 σ, 56 π, 24 δ, 4 φ", "spin": 1, "S²": 0.75, "highest_filled_level_eV": -3.94, "dipole_D": -1.74, "starts_tried": 7}, {"distance_Å": 1.2, "screening": 0.00259, "electrons": "47 σ, 56 π, 24 δ, 4 φ", "spin": 1, "S²": 0.75, "highest_filled_level_eV": -5.08, "dipole_D": -1.5, "next_configuration_eV": 0.59, "starts_tried": 9}, {"distance_Å": 1.3, "screening": 0.0018, "electrons": "48 σ, 55 π, 24 δ, 4 φ", "spin": 1, "S²": 0.75, "highest_filled_level_eV": -4.51, "dipole_D": -1.0, "next_configuration_eV": 0.83, "starts_tried": 11}, {"distance_Å": 1.4, "screening": 0.00124, "electrons": "48 σ, 55 π, 24 δ, 4 φ", "spin": 1, "S²": 0.76, "highest_filled_level_eV": -4.35, "dipole_D": -1.06, "next_configuration_eV": 0.02, "starts_tried": 18}, {"distance_Å": 1.5, "screening": 0.000827, "electrons": "48 σ, 56 π, 23 δ, 4 φ", "spin": 1, "S²": 0.75, "highest_filled_level_eV": -4.37, "dipole_D": -0.78, "next_configuration_eV": 0.57, "starts_tried": 14}, {"distance_Å": 1.6, "screening": 0.000537, "electrons": "48 σ, 56 π, 23 δ, 4 φ", "spin": 1, "S²": 0.75, "highest_filled_level_eV": -3.76, "dipole_D": -1.03, "starts_tried": 14}, {"distance_Å": 1.8, "screening": 0.000197, "electrons": "48 σ, 56 π, 23 δ, 4 φ", "spin": 1, "S²": 0.76, "highest_filled_level_eV": -2.95, "dipole_D": -2.03, "spin_in_other_methods": {"Hartree–Fock": 3}, "next_configuration_eV": 0.57, "starts_tried": 16}, {"distance_Å": 2.0, "screening": 4.07e-05, "electrons": "49 σ, 56 π, 22 δ, 4 φ", "spin": 3, "S²": 3.82, "highest_filled_level_eV": -3.35, "dipole_D": -5.7, "spin_in_other_methods": {"MP2": 1}, "next_configuration_eV": 0.33, "starts_tried": 20}, {"distance_Å": 2.2, "screening": -3.3e-05, "electrons": "49 σ, 56 π, 22 δ, 4 φ", "spin": 3, "S²": 3.88, "highest_filled_level_eV": -3.54, "dipole_D": -6.25, "next_configuration_eV": 0.85, "starts_tried": 26}, {"distance_Å": 2.4, "screening": -6.3e-05, "electrons": "49 σ, 56 π, 22 δ, 4 φ", "spin": 3, "S²": 3.91, "highest_filled_level_eV": -3.41, "dipole_D": -6.77, "next_configuration_eV": 0.56, "starts_tried": 18}]}, "convergence_with_the_basis": [{"distance_Å": 0.6, "r²SCAN_eV": {"double_zeta": 2458.8, "triple_zeta": 2414.0, "quadruple_zeta": 2397.9}, "triple_over_quadruple_in_%": 0.7}, {"distance_Å": 1.0, "r²SCAN_eV": {"double_zeta": 328.8, "triple_zeta": 320.2, "quadruple_zeta": 317.2}, "triple_over_quadruple_in_%": 1.0}, {"distance_Å": 1.5, "r²SCAN_eV": {"double_zeta": 34.38, "triple_zeta": 33.34, "quadruple_zeta": 32.9}, "triple_over_quadruple_in_%": 1.4}, {"distance_Å": 2.0, "r²SCAN_eV": {"double_zeta": 1.476, "triple_zeta": 1.229, "quadruple_zeta": 1.159}, "triple_over_quadruple_in_%": 6.1}], "against_VASP": {"about": "How close VASP's PAW files can come. These are other runs than those above: r²SCAN without spin and with Fermi smearing of 0.3 eV, for the pair and its atoms, so that both codes treat spin and occupations alike. The values are free energies. VASP had its PBE-made files, a cubic box of 11 Å and the stated cutoff. Its error is against PySCF with all electrons, and includes those of its frozen cores, its overlapping spheres, its cutoff and its box, and that of PySCF's basis. The box's reached 3.5% in tests with Cs, at 3 eV. VASP's error is given as a percentage only where the all-electron repulsion is over 3 eV. A null is a run that didn't converge or finish, as VASP's may not where its spheres overlap far.", "values": [{"distance_Å": 1.1, "all_electrons_eV": 200.5, "VASP_eV": {"Ba_sv and Re at 400 eV": 150.7, "Ba_sv and Re_pv at 400 eV": 209.5, "Ba_sv_GW and Re_sv_GW at 900 eV": 196.7}, "error_in_%": {"Ba_sv and Re at 400 eV": -24.8, "Ba_sv and Re_pv at 400 eV": 4.4, "Ba_sv_GW and Re_sv_GW at 900 eV": -1.9}}, {"distance_Å": 1.2, "all_electrons_eV": 127.6, "VASP_eV": {"Ba_sv and Re at 400 eV": 108.9, "Ba_sv and Re_pv at 400 eV": 147.7, "Ba_sv_GW and Re_sv_GW at 900 eV": 128.3}, "error_in_%": {"Ba_sv and Re at 400 eV": -14.6, "Ba_sv and Re_pv at 400 eV": 15.8, "Ba_sv_GW and Re_sv_GW at 900 eV": 0.5}}, {"distance_Å": 1.3, "all_electrons_eV": 80.51, "VASP_eV": {"Ba_sv and Re at 400 eV": 78.11, "Ba_sv and Re_pv at 400 eV": 102.1, "Ba_sv_GW and Re_sv_GW at 900 eV": 82.03}, "error_in_%": {"Ba_sv and Re at 400 eV": -3.0, "Ba_sv and Re_pv at 400 eV": 26.8, "Ba_sv_GW and Re_sv_GW at 900 eV": 1.9}}, {"distance_Å": 1.4, "all_electrons_eV": 50.11, "VASP_eV": {"Ba_sv and Re at 400 eV": 54.83, "Ba_sv and Re_pv at 400 eV": 68.5, "Ba_sv_GW and Re_sv_GW at 900 eV": 51.36}, "error_in_%": {"Ba_sv and Re at 400 eV": 9.4, "Ba_sv and Re_pv at 400 eV": 36.7, "Ba_sv_GW and Re_sv_GW at 900 eV": 2.5}}, {"distance_Å": 1.5, "all_electrons_eV": 30.31, "VASP_eV": {"Ba_sv and Re at 400 eV": 36.95, "Ba_sv and Re_pv at 400 eV": 44.17, "Ba_sv_GW and Re_sv_GW at 900 eV": 31.08}, "error_in_%": {"Ba_sv and Re at 400 eV": 21.9, "Ba_sv and Re_pv at 400 eV": 45.7, "Ba_sv_GW and Re_sv_GW at 900 eV": 2.5}}, {"distance_Å": 1.6, "all_electrons_eV": 17.38, "VASP_eV": {"Ba_sv and Re at 400 eV": 23.57, "Ba_sv and Re_pv at 400 eV": 27.02, "Ba_sv_GW and Re_sv_GW at 900 eV": 17.78}, "error_in_%": {"Ba_sv and Re at 400 eV": 35.6, "Ba_sv and Re_pv at 400 eV": 55.5, "Ba_sv_GW and Re_sv_GW at 900 eV": 2.3}}, {"distance_Å": 1.8, "all_electrons_eV": 3.685, "VASP_eV": {"Ba_sv and Re at 400 eV": 7.392, "Ba_sv and Re_pv at 400 eV": 7.889, "Ba_sv_GW and Re_sv_GW at 900 eV": 3.797}, "error_in_%": {"Ba_sv and Re at 400 eV": 100.6, "Ba_sv and Re_pv at 400 eV": 114.1, "Ba_sv_GW and Re_sv_GW at 900 eV": 3.0}}, {"distance_Å": 2.0, "all_electrons_eV": -1.568, "VASP_eV": {"Ba_sv and Re at 400 eV": 0.333, "Ba_sv and Re_pv at 400 eV": 0.34, "Ba_sv_GW and Re_sv_GW at 900 eV": -1.51}}, {"distance_Å": 2.2, "all_electrons_eV": -3.276, "VASP_eV": {"Ba_sv and Re at 400 eV": -2.317, "Ba_sv and Re_pv at 400 eV": -2.327, "Ba_sv_GW and Re_sv_GW at 900 eV": -3.232}}, {"distance_Å": 2.4, "all_electrons_eV": -3.713, "VASP_eV": {"Ba_sv and Re at 400 eV": -3.228, "Ba_sv and Re_pv at 400 eV": -3.215, "Ba_sv_GW and Re_sv_GW at 900 eV": -3.672}}]}, "notes_on_the_results": {"doubts": ["At 1.8 Å MP2 is over 1.5 eV and over 10% from CCSD(T), so its second order isn't enough there."]}, "run_times": ["a free atom's levels in PySCF, in r²SCAN and then Hartree–Fock, to choose its frozen core, 2 runs (1 atoms): 6 to 19 s each on 16 vCPUs (AMD EPYC).", "all-electron runs of a free atom in PySCF: a search of its configurations in r²SCAN, and then LDA, PBE0, ωB97M-V, Hartree–Fock, MP2 and CCSD(T), 2 runs (1 atoms): 113 to 233 s each on 16 vCPUs (AMD EPYC).", "all-electron runs of the pair at each distance in PySCF: a search of its configurations in r²SCAN, and then LDA, PBE0, ωB97M-V, Hartree–Fock, MP2 and CCSD(T) (2 atoms): 12,500 s on 32 vCPUs (AMD EPYC).", "a search of the pair's configurations, in all-electron Hartree–Fock in PySCF (2 atoms): 6,179 s on 32 vCPUs (AMD EPYC).", "all-electron runs of a free atom in PySCF, from each high-spin filling of its s and d orbitals: r²SCAN, LDA, PBE0, ωB97M-V, Hartree–Fock, MP2 and CCSD(T) (1 atoms): 267 s on 16 vCPUs (Intel Xeon).", "all-electron r²SCAN single points without spin in PySCF, of the pair and its atoms (2 atoms): 489 s on 16 vCPUs (AMD EPYC)."]}